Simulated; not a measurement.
{"formula": "Hf2PdGa", "space_group": "Amm2", "property": "electric field gradients and quadrupole couplings", "method": {"name": "r²SCAN", "program": "our DFT code", "known_error": "In our tests on 74 crystals, 83 quadrupole couplings of various elements lay typically 10% from the measured ones, and within 25% four times in five, though small ones can be far off."}, "notes": ["The gradients are for atoms at rest. Vzz is the tensor's principal value of largest size. A coupling is the size of eQVzz/h, for the isotope's tabulated quadrupole moment Q (Stone, IAEA, INDC(NDS)-0833, 2021). A site's number counts its element's sites in the structure's order.", "Spin–orbit coupling is left out, which can move the gradients at and beside Hf. In our tests it moved some heavy elements' by next to nothing, and Bi's in Bi₂Se₃ by over half.", "The gradient at Pd is what is left of large parts that cancel. In our repeats of gradients over 0.3 × 10²¹ V/m² that passed our other checks, our DFT code's and VASP's sizes differed by over a quarter at 3 of 36 sites of Pd and 12 of 55 of Pt."], "caution": "Some of these results are doubtful; see the notes after them.", "values": {"sites": {"Hf1": {"Vzz_1e21_V_per_m2": -13.4, "asymmetry": 0.94, "isotope": "177Hf", "quadrupole_coupling_size_MHz": 1091, "highest_NQR_line_MHz": 211}, "Hf2": {"Vzz_1e21_V_per_m2": 4.76, "asymmetry": 0.57, "isotope": "177Hf", "quadrupole_coupling_size_MHz": 388, "highest_NQR_line_MHz": 80.2}, "Pd": {"Vzz_1e21_V_per_m2": 10.9, "asymmetry": 0.07, "isotope": "105Pd", "quadrupole_coupling_size_MHz": 174, "highest_NQR_line_MHz": 52.3}, "Ga": {"Vzz_1e21_V_per_m2": 7.83, "asymmetry": 0.03, "Vzz_axis": "along b", "isotope": "69Ga", "quadrupole_coupling_size_MHz": 32.4, "highest_NQR_line_MHz": 16.2}}}, "structure": {"cell": {"a": 4.204, "b": 3.351, "c": 10.478}, "sites": [["Hf", "2a", 0, 0, 0], ["Hf", "2b", 0.5, 0, 0.3086], ["Pd", "2a", 0, 0, 0.7292], ["Ga", "2b", 0.5, 0, 0.5757]], "relaxed_in": "r²SCAN", "starting_structure": "a calculated one from the Alexandria database"}, "ground_state": {"method": "r²SCAN", "program": "our DFT code", "energy_above_hull_meV_per_atom": 54, "magnetic_order": "none"}, "notes_on_the_results": {"notes": ["By Löwdin's projections, Ga's p orbital along the axis of Vzz holds 0.78 electrons, and the two across it 0.97 each on average. These counts move charge from anions to cations, so they compare only between sites with like neighbours, and to about 0.03 electron. In our tests an imbalance of under 0.2 electron followed the gradient poorly.", "At Hf1, Hf2 and Pd, a coarser mesh of k-points may change the gradient by up to a quarter, or by 0.04 × 10²¹ V/m² where it is small.", "Where the asymmetry is near 1, Vzz's sign and axis say little."]}, "run_times": {"this_property": ["Our DFT code, r²SCAN single point with electric field gradients, 2 runs (4 atoms): 22 s (5,400 k-points) and 64 s (13,068 k-points) on 16 vCPUs (AMD EPYC).", "Our DFT code, r²SCAN single point (4 atoms, 3,000 k-points): 62 s on 4 vCPUs (AMD EPYC).", "Together these used 27 vCPU-minutes."]}}